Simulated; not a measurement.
{"formula": "Ra2MgPuO6", "space_group": "Fm-3m", "property": "magnetic ground state among collinear orders", "method": {"name": "r²SCAN", "program": "dft", "known_error": "On compounds of Ce, Yb and the actinides in our tests, it told rightly whether a magnet has a net moment or is an antiferromagnet in 29 of 41, and gave moments to 30 of 43 that have no magnetic order."}, "notes": ["The moments are spins alone, and a site's is that within a sphere whose radius is about 0.4 of its atom's shortest bond.", "Nearly all the compounds of Ra from which the hull is built are copies of like elements' compounds, so a missing competing phase is likelier than usual.", "A partly filled 5f shell has several states in r²SCAN, and a calculation can end in one that is up to 0.1 eV per atom above the lowest, with another gap and another ranking of the magnetic orders.", "The moments on plutonium are the spins alone, without the orbital moment, which opposes the spin and is usually as large or larger. The real moments on plutonium, and their order, may be quite different, or they may vanish.", "r²SCAN puts the filled 5f levels of plutonium too high and the empty ones too low, so the real gap may be much wider than r²SCAN's, as it was by 1.5 to 2 eV in our tests of three dioxides.", "With spin–orbit coupling a gap in r²SCAN is usually too narrow, so it needn't be nearer the real one than the gap without."], "caution": "Some of these results are doubtful; see the notes after them.", "structure": {"cell": {"a": 8.463}, "sites": [["Ra", "8c", 0.25, 0.25, 0.25], ["Mg", "4a", 0, 0, 0], ["Pu", "4b", 0.5, 0.5, 0.5], ["O", "24e", 0.2547, 0, 0]], "relaxed_in": "r²SCAN", "starting_structure": "a guess, made by putting other elements into another crystal's structure, with its cell estimated from like compounds, by learned potentials and a fit to DFT's volumes"}, "values": {"magnetic_order": "antiferromagnetic", "kind_of_order_is_decided_in_this_method": false, "net_moment_μB_per_formula_unit": 0.0, "site_moments_μB": {"Pu": [2.06, -2.06], "O": [0.07, -0.07]}, "with_spin_orbit": {"sizes_of_spin_moments_μB": {"Pu": 1.87}}, "without_it_on_the_same_k_points": {"sizes_of_spin_moments_μB": {"Pu": 2.06}}, "list_of_orders_from_another_structure_or_filling": [{"order": "the ground state's order (spins opposed in half of the Pu–Pu pairs at 5.98 Å)", "energy_meV_per_magnetic_atom": -295}, {"order": "spins opposed in 2/3 of the Pu–Pu pairs at 5.98 Å", "energy_meV_per_magnetic_atom": -56}, {"order": "parallel spins", "energy_meV_per_magnetic_atom": 0}, {"order": "no moments", "energy_meV_per_magnetic_atom": 49}]}, "ground_state": {"method": "r²SCAN", "program": "dft", "energy_above_hull_meV_per_atom": 0}, "notes_on_the_results": {"notes": ["The values with spin–orbit coupling rest on a further run, with no atom moved and the spins started along c. All the others leave it out. A first run with the coupling lost most or all of the spin moments, or their order, so the values with it are from a repeat, which started from larger moments and ended lower in energy. A small change in an actinide's spin doesn't show that the coupling matters little.", "By their coarse meshes of k-points, the list's energies can be several meV off.", "The magnetic order is undecided, since the lowest states are too close to rank with confidence. One of them has a net moment of 2.0 μB per formula unit, and the values are for another. Spins are opposed in half of the Pu–Pu pairs at 5.98 Å and in all at 8.46 Å. The spins form alternating (111) layers, 4.9 Å apart.", "This is the lowest state found from eight collinear starts. The list's distances and energies, per Pu, are from rougher runs with fewer k-points, on the structure to which parallel spins first relaxed. With the two compared states relaxed and with the full k-points, this state lies 0.8 meV per Pu below parallel spins. The gap depends on the order: in r²SCAN and on the same k-points, another state, with a net moment of 2.0 μB per formula unit, has a gap that is 0.10 eV narrower. In the list, the states at −56 and 0 are metals.", "The starting structure's symmetry leaves electrons in a partly filled degenerate level, which this order's lower symmetry splits. Parallel spins weren't found with the same distortion, so the small difference between the two may hold more than a coupling of the spins.", "Spin–orbit coupling, which the search of orders leaves out, splits an f shell's levels by itself, so the real crystal may gain nothing by distorting.", "In its magnetic order, a distortion strains the crystal by up to 0.4%, which is averaged out in the structure that is given.", "The list is from before parallel spins gained 297 meV per Pu, so its differences hold much of that gain, and aren't couplings of the spins."]}}